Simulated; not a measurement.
{"formula": "Y2NiCu3", "space_group": "Pmm2", "property": "electric field gradients and quadrupole couplings", "method": {"name": "r²SCAN", "program": "our DFT code", "known_error": "In our tests on 74 crystals, 83 quadrupole couplings of various elements lay typically 10% from the measured ones, and within 25% four times in five, though small ones can be far off."}, "notes": ["The gradients are for atoms at rest. Vzz is the tensor's principal value of largest size. A coupling is the size of eQVzz/h, for the isotope's tabulated quadrupole moment Q (Stone, IAEA, INDC(NDS)-0833, 2021). A site's number counts its element's sites in the structure's order.", "The gradient at Ni is less sure than the known error says. In our repeats of gradients over 0.3 × 10²¹ V/m² that passed our other checks, our DFT code's and VASP's sizes differed by over a quarter at 17 of 48 sites of Ni and 12 of 44 of Ir, against 4% of all others."], "caution": "Some of these results are doubtful; see the notes after them.", "structure": {"cell": {"a": 3.627, "b": 4.146, "c": 7.137}, "sites": [["Y", "1a", 0, 0, 0], ["Y", "1b", 0, 0.5, 0.4822], ["Ni", "1c", 0.5, 0, 0.3215], ["Cu", "1c", 0.5, 0, 0.6546], ["Cu", "1d", 0.5, 0.5, 0.1583], ["Cu", "1d", 0.5, 0.5, 0.8232]], "relaxed_in": "r²SCAN", "starting_structure": "a calculated one from the Alexandria database"}, "values": {"sites": {"Y1": {"Vzz_1e21_V_per_m2": -3.47, "asymmetry": 0.34}, "Y2": {"Vzz_1e21_V_per_m2": -3.39, "asymmetry": 0.32}, "Ni": {"Vzz_1e21_V_per_m2": 3.38, "asymmetry": 0.18, "isotope": "61Ni", "quadrupole_coupling_size_MHz": 13.2, "highest_NQR_line_MHz": 6.66}, "Cu1": {"Vzz_1e21_V_per_m2": 5.41, "asymmetry": 0.11, "Vzz_axis": "along a", "isotope": "63Cu", "quadrupole_coupling_size_MHz": 28.8, "highest_NQR_line_MHz": 14.4}, "Cu2": {"Vzz_1e21_V_per_m2": 5.56, "asymmetry": 0.21, "Vzz_axis": "along a", "isotope": "63Cu", "quadrupole_coupling_size_MHz": 29.6, "highest_NQR_line_MHz": 14.9}, "Cu3": {"Vzz_1e21_V_per_m2": 4.75, "asymmetry": 0.06, "Vzz_axis": "along a", "isotope": "63Cu", "quadrupole_coupling_size_MHz": 25.3, "highest_NQR_line_MHz": 12.6}}}, "ground_state": {"method": "r²SCAN", "program": "our DFT code", "energy_above_hull_meV_per_atom": 20, "magnetic_order": "none"}, "notes_on_the_results": {"notes": ["By Löwdin's projections, Cu1's d orbitals hold 9.74 electrons, and dxy + dx²−y² − (dxz + dyz)/2 − dz² is −0.02, with z along the axis of Vzz; Cu2's d orbitals hold 9.72 electrons, and dxy + dx²−y² − (dxz + dyz)/2 − dz² is −0.02, with z along the axis of Vzz; Cu3's d orbitals hold 9.75 electrons, and dxy + dx²−y² − (dxz + dyz)/2 − dz² is −0.01, with z along the axis of Vzz. These counts move charge from anions to cations, so they compare only between sites with like neighbours, and to about 0.03 electron. A positive imbalance makes Vzz more positive, but uneven p orbitals, which aren't counted, often outweigh it.", "At Y1, Y2 and Ni, a coarser mesh of k-points may change the gradient by up to a quarter, or by 0.04 × 10²¹ V/m² where it is small."]}, "run_times": {"this_property": ["Our DFT code, r²SCAN single point with electric field gradients (6 atoms, 3,584 k-points): 55 s on 16 vCPUs (AMD EPYC).", "Our DFT code, r²SCAN single point with electric field gradients (6 atoms, 1,716 k-points): 92 s on 4 vCPUs (AMD EPYC).", "Our DFT code, r²SCAN single point (6 atoms, 800 k-points): 63 s on 4 vCPUs (AMD EPYC).", "Together these used 25 vCPU-minutes."]}}